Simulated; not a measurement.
{"film": "amorphous Y₂Si₂O₇", "guest": "Pb", "method": "Plane-wave PAW DFT in our DFT code, at Γ, in fixed periodic cells with one added atom of the guest. Many starts were proposed by a learned potential, and r²SCAN found every structure here, with a cutoff of 330 eV, coarse grids and a held total spin. Energies are single points at those structures, with a free spin and the program's search for lower electronic states, in r²SCAN, r²SCAN+rVV10 and PBEsol at 570 eV, and in HSE06 and DD-PBE0 at 510 eV. (The cutoffs are smooth, and the program's warnings quote their upper ends, 10% higher.) Another method may prefer another site, spin or path than r²SCAN's. DD-PBE0 is PBE0 with 1/ε∞ of exact exchange, here 0.32. A full shell with a wide gap was tested for a magnetic state only in r²SCAN. There is no spin–orbit coupling, and no thermal or zero-point term. A cell's highest filled and lowest empty Kohn–Sham levels are given where they lie at the guest, shifted for its images, which can put them outside the gap.", "cells": "The film is modelled by 5 periodic cells, with no surface, which were chosen from 8 for a low energy and a wide gap. They were quenched from the melt, with springs to keep hot anions from pairing: 5 by the learned potential NEP89, under 1 GPa, at a median of about 9 K/ps. The learned potential PET-MAD-S 1.6 then annealed each briefly and kept whichever of 210 or more local disturbances lowered it, and r²SCAN+rVV10 relaxed it to zero stress. This record uses 2 of them.", "check_against_measurements": "We found no measured energy of solution or charge level to check these against. Ten ions' bonds in silica, two silicate glasses and As₂Se₃ were a mean of 3.7% from those in X-ray absorption, and mostly too long, which missed our mark of 3%. The measured ions have compensating charges nearby, which these lack, and six are in a glass of another composition.", "known_errors": "Cells scatter by a median 0.14 eV, and in 10 trials another seed's first search moved the stablest energy by a mean of 0.15 eV (each about 6% of a typical one), and at worst by 0.65 eV. In cells four times as large, 9 energies at charge +1 moved by a mean of 0.02 eV (about 1%), 16 at +2 by 0.10 eV (2%), and 10 at higher charges by 0.25 eV (5%), and at worst by 0.53 eV. About a tenth of charged sites have a potential that is centred away from the guest, and can be further off. VASP's r²SCAN, at the same structures, differed from 21 energies of solution by a mean of 0.04 eV (1.5%). A search twice as hard found a site over 0.1 eV lower for 16 of 81 charges, and ended that much higher for 3. Real films have rarer and deeper sites, and other defects, than a few small cells do, and their density may differ.", "film_alone": {"atoms_in_a_cell": {"O": 70, "Si": 20, "Y": 20}, "density_g_per_cm3": 4.04, "r²SCAN_permittivity_at_Γ_as_a_median_of_three_cells": {"static": 10.99, "optical": 3.09}, "gap_at_Γ_eV": {"r²SCAN": 4.9, "r²SCAN+rVV10": 4.79, "PBEsol": 4.26, "HSE06": 6.02, "DD-PBE0": 7.46}}, "definitions": "An energy of solution is that of moving one atom from its own crystal (fcc Pb, relaxed in each semilocal method on a dense mesh), or from the vacuum, to the lowest site found in a cell. Any electrons go to or from the middle of that method's gap. A real contact sets another Fermi level, and each eV higher adds the charge × 1 eV, so a negative energy needn't mean that the metal dissolves. A charge is the whole cell's, and needn't be the guest's oxidation state. Its images are corrected by Kumagai and Oba's scheme. Charges from 0 to +4 were tried. A learned potential relaxed over 100 starts in a cell, in its voids and its bonds, and at each charge r²SCAN relaxed the lowest few and some others. In cell 1 r²SCAN also started from low sites found there for Pd, Bi and Ag. In cell 2 r²SCAN also started from low sites found there for Ca, Sn and Ag. The guest replaces no atom, so a slow reaction with the film could end lower. A charge has values only if r²SCAN leaves no loose electron, hole or spin in the film in at least half of the cells, though the film's own bonds may take up or give a pair of electrons. A level under 0 or over the gap lies in a band. Two of the film's atoms count as bonded up to 0.33 Å over their covalent radii's sum, unless both are Si, Ge, B or P and they share two or more N, O or C neighbours. A bond is listed as broken or made only if their distance also changes by over 0.5 Å, and a metal's contacts with metals, Si or Ge aren't listed.", "stablest_charge_at_mid-gap": {"r²SCAN": "+2", "r²SCAN+rVV10": "+2", "PBEsol": "+2", "HSE06": "+2", "DD-PBE0": "+2"}, "its_mean_energy_of_solution_eV": {"from_its_crystal": {"r²SCAN": 0.37, "r²SCAN+rVV10": 0.04, "PBEsol": 0.5}, "from_the_free_atom": {"r²SCAN": -2.45, "r²SCAN+rVV10": -3.06, "PBEsol": -2.85, "HSE06": -2.55, "DD-PBE0": -2.79}}, "references'_moments_μB": {"the_free_atom": 2.0}, "mean_charge_levels_over_the_valence_edge_eV": {"r²SCAN": {"+4/+2": -0.13, "+2/0": 3.34}, "r²SCAN+rVV10": {"+4/+2": -0.13, "+2/0": 3.32}, "PBEsol": {"+4/+3": -0.27, "+3/+2": -0.23, "+2/0": 2.96}, "HSE06": {"+4/+2": 0.69, "+2/0": 4.19}, "DD-PBE0": {"+4/+2": 1.49, "+2/0": 5.04}}, "methods_agree_on": {"the_stablest_charge": true, "the_sign_from_its_crystal": true, "the_sign_from_the_free_atom": true}, "by_charge": {"0": {"mean_from_its_crystal_eV": {"r²SCAN+rVV10": 1.88, "PBEsol": 2.15}, "mean_from_the_free_atom_eV": {"r²SCAN+rVV10": -1.22, "PBEsol": -1.19, "HSE06": -0.18, "DD-PBE0": -0.15}, "r²SCAN_lowest_sites": {"cell 1": {"from_its_crystal_eV": 2.46, "film's_bonds_changed": {"broken": {"Si–O": 1}, "made": {"Y–O": 2}}, "neighbours_Å": "O 2.42, O 2.61, Si 2.65", "guest's_Bader_charge_e": 0.91, "cell's_moment_μB": 0, "highest_filled_level": {"over_the_film's_valence_edge_eV": 2.01, "share_on_the_guest": 0.29}, "atoms_within_3.6_Å_of_the_guest_xyz": "O -1.69 1.73 -0.01; O 1.11 -0.86 -2.20; Si -1.89 -1.03 -1.55; O 0.59 1.79 -2.06; O 0.86 -2.54 1.43; O -1.48 -1.61 2.17; O 2.59 1.46 0.91; Si 0.06 -1.76 2.64; O -1.84 0.22 -2.61; O 0.66 -0.36 3.18; O 0.53 3.06 1.28; Y 2.86 0.46 -1.87; O -1.99 1.25 2.56; Si -2.39 2.24 1.35; O -3.22 -1.35 -0.69"}, "cell 2": {"film's_bonds_changed": {"broken": {"Y–O": 20, "Si–O": 1}, "made": {"Y–O": 20, "Si–O": 2}}, "neighbours_Å": "O 2.57, O 2.58, O 2.67, Y 3.55", "guest's_Bader_charge_e": 0.32, "cell's_moment_μB": 0, "highest_filled_level": {"over_the_film's_valence_edge_eV": 3.08, "share_on_the_guest": 0.44}, "atoms_within_3.6_Å_of_the_guest_xyz": "O -2.11 -0.35 -1.43; O -0.66 1.98 -1.51; O -0.38 -2.47 -0.95; O 0.03 -1.67 2.27; O 2.57 -0.03 1.56; O 2.36 2.27 -0.21; Y 1.00 0.11 3.18; Si -1.17 3.19 -0.55; O 0.80 2.20 2.55; O -1.13 3.13 1.03; Y 3.11 -1.58 0.10; Y -0.91 -1.73 -2.90; Si -1.48 -2.17 2.35; Y -2.12 1.48 2.42; Si -3.51 -0.10 -0.63"}}}, "+1": {"mean_from_its_crystal_eV": {"r²SCAN": 1.57, "r²SCAN+rVV10": 1.26, "PBEsol": 1.67}, "mean_from_the_free_atom_eV": {"r²SCAN": -1.25, "r²SCAN+rVV10": -1.84, "PBEsol": -1.68, "HSE06": -1.05, "DD-PBE0": -1.17}, "r²SCAN_lowest_sites": {"cell 1": {"from_its_crystal_eV": 1.38, "charge_correction_in_that_eV": 0.16, "film's_bonds_changed": "none", "neighbours_Å": "O 2.42, O 2.54", "guest's_Bader_charge_e": 0.82, "cell's_moment_μB": 1.0, "guest's_Hirshfeld_moment_μB": 0.55, "highest_filled_level": {"over_the_film's_valence_edge_eV": 3.12, "share_on_the_guest": 0.52}, "atoms_within_3.6_Å_of_the_guest_xyz": "O -1.47 1.92 0.13; O 1.40 -0.64 -2.02; O -1.47 0.42 -2.38; O 0.83 2.06 -1.94; O -1.20 -1.45 2.35; O 1.14 -2.35 1.53; Si 0.36 -1.56 2.75; O -2.95 -1.13 -0.65; Si -2.36 -0.90 -2.13; O 0.96 -0.13 3.22; O 2.87 1.63 0.92; Y 2.99 0.81 -1.51; O -1.75 1.44 2.70; Si -2.14 2.44 1.49; O 0.78 3.24 1.34"}, "cell 2": {"from_its_crystal_eV": 1.76, "charge_correction_in_that_eV": 0.15, "film's_bonds_changed": {"broken": {"Y–O": 25, "Si–O": 1}, "made": {"Y–O": 21, "Si–O": 2}}, "neighbours_Å": "O 2.33, O 2.35, O 2.67", "guest's_Bader_charge_e": 0.83, "cell's_moment_μB": 1.0, "guest's_Hirshfeld_moment_μB": 0.52, "highest_filled_level": {"over_the_film's_valence_edge_eV": 2.84, "share_on_the_guest": 0.49}, "lowest_empty_level": {"over_the_film's_valence_edge_eV": 4.12, "share_on_the_guest": 0.41}}}}, "+2": {"mean_from_its_crystal_eV": {"r²SCAN": 0.37, "r²SCAN+rVV10": 0.04, "PBEsol": 0.5}, "mean_from_the_free_atom_eV": {"r²SCAN": -2.45, "r²SCAN+rVV10": -3.06, "PBEsol": -2.85, "HSE06": -2.55, "DD-PBE0": -2.79}, "r²SCAN_lowest_sites": {"cell 1": {"from_its_crystal_eV": 0.19, "charge_correction_in_that_eV": 0.5, "film's_bonds_changed": {"broken": {"Y–O": 9, "Si–O": 1}, "made": {"Y–O": 5, "Si–O": 1}}, "neighbours_Å": "O 2.19, O 2.32, O 2.43, O 2.56, O 2.59", "guest's_Bader_charge_e": 1.33, "cell's_moment_μB": 0, "highest_filled_level": {"over_the_film's_valence_edge_eV": 0.21, "share_on_the_guest": 0.22}, "atoms_within_3.6_Å_of_the_guest_xyz": "O 2.11 0.45 -0.31; O 0.06 0.73 -2.20; O 1.32 -2.04 -0.01; O -0.41 -1.00 2.32; O 0.23 2.56 0.28; O -2.37 1.76 0.65; Si -1.35 2.86 0.03; Si 0.87 -2.94 -1.29; Y -1.14 -2.89 1.24; O 0.91 -1.96 -2.60; Y -2.23 0.46 2.51; Si -0.79 1.98 -2.77; Y 2.59 -0.38 -2.35; O -2.14 -1.30 -2.51; Y 2.42 2.61 -0.51"}, "cell 2": {"from_its_crystal_eV": 0.55, "charge_correction_in_that_eV": 0.5, "film's_bonds_changed": {"broken": {"Y–O": 30, "Si–O": 1}, "made": {"Y–O": 27, "Si–O": 1}}, "guest's_Bader_charge_e": 1.44, "cell's_moment_μB": 0}}}, "+3": {"mean_from_its_crystal_eV": {"r²SCAN": 2.97, "r²SCAN+rVV10": 2.59, "PBEsol": 2.86}, "mean_from_the_free_atom_eV": {"r²SCAN": 0.16, "r²SCAN+rVV10": -0.51, "PBEsol": -0.48, "HSE06": -0.12, "DD-PBE0": -0.42}, "r²SCAN_lowest_sites": {"cell 1": {"from_its_crystal_eV": 2.14, "charge_correction_in_that_eV": 1.15, "film's_bonds_changed": {"broken": {"Y–O": 8, "Si–O": 1}, "made": {"Y–O": 5, "Si–O": 1}}, "neighbours_Å": "O 2.11, O 2.28, O 2.29, O 2.39, O 2.42", "guest's_Bader_charge_e": 1.6, "cell's_moment_μB": 1.0, "guest's_Hirshfeld_moment_μB": 0.25, "highest_filled_level": {"over_the_film's_valence_edge_eV": -0.17, "share_on_the_guest": 0.28}, "lowest_empty_level": {"over_the_film's_valence_edge_eV": 0.82, "share_on_the_guest": 0.27}, "atoms_within_3.6_Å_of_the_guest_xyz": "O 2.03 0.42 -0.42; O -0.21 0.55 -2.20; O -0.50 -1.07 1.96; O 1.24 -1.99 -0.46; O 0.08 2.42 0.12; O -2.49 1.60 0.47; Si -1.50 2.75 -0.10; O 2.62 0.18 2.21; Y -2.45 0.40 2.37; Y 2.38 -0.56 -2.46; Si 0.68 -3.03 -1.58; Y -1.40 -3.07 0.98; Si -0.98 1.84 -2.84; Y 2.31 2.58 -0.69; Y 3.20 -1.37 0.64; O -0.57 1.30 3.27"}, "cell 2": {"from_its_crystal_eV": 3.8, "charge_correction_in_that_eV": 1.28, "film's_bonds_changed": {"broken": {"Y–O": 25, "Si–O": 1}, "made": {"Y–O": 22, "Si–O": 2}}, "neighbours_Å": "O 2.24, O 2.31, O 2.39, O 2.40, O 2.47, O 2.63", "guest's_Bader_charge_e": 1.72, "cell's_moment_μB": 1.0, "guest's_Hirshfeld_moment_μB": 0.26, "lowest_empty_level": {"over_the_film's_valence_edge_eV": -0.42, "share_on_the_guest": 0.27}, "atoms_within_3.6_Å_of_the_guest_xyz": "O -0.47 1.61 1.49; O -1.53 1.31 -1.13; O 0.96 1.88 -1.12; O -1.09 -2.08 -0.53; O 1.70 -1.75 0.38; O 1.22 -1.01 -2.10; O 1.80 0.71 2.21; Si -0.50 2.55 -1.40; Si 1.98 -2.13 -1.19; Si 0.95 2.11 2.20; O 3.30 0.22 -0.71; O -0.13 -1.86 2.95; Y 0.11 -3.40 0.95"}}}, "+4": {"mean_from_its_crystal_eV": {"r²SCAN+rVV10": 5.09, "PBEsol": 5.26}, "mean_from_the_free_atom_eV": {"r²SCAN+rVV10": 1.99, "PBEsol": 1.92, "HSE06": 2.1, "DD-PBE0": 1.68}, "r²SCAN_lowest_sites": {"cell 1": {"from_its_crystal_eV": 4.25, "charge_correction_in_that_eV": 2.13, "film's_bonds_changed": {"broken": {"Y–O": 8, "Si–O": 1}, "made": {"Y–O": 5, "Si–O": 1}}, "guest's_Bader_charge_e": 2.09, "cell's_moment_μB": 0, "lowest_empty_level": {"over_the_film's_valence_edge_eV": 0.96, "share_on_the_guest": 0.31}, "atoms_within_3.6_Å_of_the_guest_xyz": "O 1.94 0.37 -0.51; O -0.69 -0.97 1.67; O -0.53 0.44 -2.05; O -0.07 2.22 0.10; O 1.00 -2.00 -0.42; O -2.61 1.43 0.42; Si -1.66 2.63 -0.07; O 2.44 0.14 2.13; Y 2.21 2.56 -0.76; Y 3.08 -1.49 0.64; Si 0.52 -3.07 -1.57; Si -1.18 1.76 -2.78; Y 2.33 -0.66 -2.52; O -0.72 1.19 3.25; Y -2.64 0.34 2.38"}, "cell 2": {"charge_correction_in_that_eV": 2.38, "film's_bonds_changed": {"broken": {"Y–O": 24, "Si–O": 1}, "made": {"Y–O": 21, "Si–O": 2}}, "neighbours_Å": "O 2.12, O 2.17, O 2.19, O 2.22, O 2.25, O 2.41", "guest's_Bader_charge_e": 2.17, "cell's_moment_μB": 0, "lowest_empty_level": {"over_the_film's_valence_edge_eV": -0.08, "share_on_the_guest": 0.31}, "atoms_within_3.6_Å_of_the_guest_xyz": "O -0.29 1.30 1.65; O -1.09 -1.86 -0.25; O -1.53 1.31 -0.87; O 0.93 1.78 -0.95; O 1.57 -1.53 0.54; O 1.13 -0.92 -1.92; Si -0.50 2.57 -1.19; Si 1.94 -2.04 -1.00; Si 1.05 2.08 2.34; O 2.00 0.79 2.54; O 3.29 0.26 -0.55; Si -2.65 -2.19 -0.81; Y 0.09 -3.37 1.16"}}}}, "doubts": ["Some of these results are doubtful; see the notes after them."], "notes_on_the_results": {"doubts": ["At charge 0 in cell 2, the film ends 0.54 eV lower in r²SCAN once the guest is taken out again, and that gain isn't counted.", "At charge +1 in cell 2, the film ends 1.49 eV lower in r²SCAN once the guest is taken out again, and that gain isn't counted.", "At charge +2 in cell 2, a site that was lower only by the film's own settling was passed over.", "At charge +2 in cell 2, the film ends 0.85 eV lower in r²SCAN once the guest is taken out again, and that gain isn't counted.", "At charge +3 in cell 2, the charge may only just stay at the guest, as it didn't in the search's first look, which can have been at another site.", "At charge +3 in cell 2, the film ends 1.49 eV lower in r²SCAN once the guest is taken out again, and that gain isn't counted.", "At charge +4 in cell 2, the film ends 1.49 eV lower in r²SCAN once the guest is taken out again, and that gain isn't counted."]}, "run_times": ["the guest's starting places, by geometry alone, 2 runs: 11 to 12 s each on 4 vCPUs (AMD EPYC 9755).", "relaxations with a learned potential, and not DFT, 20 runs (111 atoms): 7 to 35 s each on one shared H100.", "relaxations at each charge, in r²SCAN at the searches' cutoff, in our DFT code, 2 runs (111 atoms): 89 to 114 s each on one H100.", "relaxations at each charge, in r²SCAN at the searches' cutoff, in our DFT code, 12 runs (111 atoms): 171 to 1,251 s each on 4 vCPUs (AMD EPYC 9755).", "relaxations of the film with the guest taken out, in r²SCAN at the searches' cutoff, in our DFT code, 12 runs (110 atoms): 90 to 614 s each on 4 vCPUs (AMD EPYC 9755).", "single points in r²SCAN, with the search for lower states, in our DFT code, 12 runs (110 atoms): 91 to 553 s each on 8 vCPUs (AMD EPYC 9755).", "single points in r²SCAN, then r²SCAN+rVV10, then PBEsol, with the search for lower states, in our DFT code, 12 runs (110 to 111 atoms): 135 to 533 s each on 8 vCPUs (AMD EPYC 9755, Intel Xeon).", "single points in HSE06, then DD-PBE0, with the search for lower states, in our DFT code, 2 runs (110 atoms): 15 to 20 s each on one H200.", "single points in HSE06, then DD-PBE0, with the search for lower states, in our DFT code, 10 runs (111 atoms): 18 to 58 s each on one H100.", "the free atom in r²SCAN, in our DFT code (1 atoms): 520 s on 8 vCPUs (AMD EPYC).", "the free atom in r²SCAN+rVV10, in our DFT code (1 atoms): 533 s on 8 vCPUs (AMD EPYC).", "the free atom in PBEsol, in our DFT code (1 atoms): 472 s on 8 vCPUs (AMD EPYC).", "the free atom in HSE06, in our DFT code (1 atoms): 110 s on 8 vCPUs (AMD EPYC).", "the free atom in DD-PBE0, in our DFT code (1 atoms): 134 s on 8 vCPUs (AMD EPYC 9755).", "the guest's own crystal, relaxed in r²SCAN, in our DFT code (1 atoms): 16 s on 8 vCPUs (AMD EPYC).", "the guest's own crystal, relaxed in r²SCAN+rVV10, in our DFT code (1 atoms): 16 s on 8 vCPUs (AMD EPYC).", "the guest's own crystal, relaxed in PBEsol, in our DFT code (1 atoms): 12 s on 8 vCPUs (AMD EPYC)."]}